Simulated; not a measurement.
{"formula": "C15H12N2OS", "space_group": "P-1", "property": "spin–orbit splittings at the band edges", "method": {"name": "r²SCAN with spin–orbit coupling", "program": "dft", "known_error": "In our tests on 11 semiconductors with no atom heavier than tellurium, r²SCAN's split-off energies were typically 5% under the measured ones (in Carrier and Wei, arXiv:cond-mat/0403409), while its gaps are usually too narrow, and its spin splittings have had only one test against measurement (Sakano et al., arXiv:1205.3005)."}, "notes": ["The bands, and so the gap, were made self-consistent with spin–orbit coupling, with no atom moved.", "The crystal has an inversion, which with time reversal keeps every level twofold, so no band's spins are split.", "Coordinates of k are in the reciprocal axes of the conventional cell."], "caution": "The crystal's structure or ground state is in some doubt; see the notes after the results.", "structure": {"cell": {"a": 3.927, "b": 10.806, "c": 14.221, "alpha": 89.96, "beta": 86.5, "gamma": 81.23}, "sites": [["C", "2i", 0.0197, 0.2789, 0.3592], ["C", "2i", 0.0428, 0.8464, 0.6264], ["C", "2i", 0.089, 0.0604, 0.3054], ["C", "2i", 0.1154, 0.6311, 0.571], ["C", "2i", 0.1296, 0.1326, 0.945], ["C", "2i", 0.2398, 0.2361, 0.8875], ["C", "2i", 0.2151, 0.3076, 0.2753], ["C", "2i", 0.2337, 0.8766, 0.5447], ["C", "2i", 0.2705, 0.088, 0.2251], ["C", "2i", 0.2985, 0.2422, 0.7918], ["C", "2i", 0.2956, 0.6639, 0.4911], ["C", "2i", 0.2998, 0.4299, 0.2598], ["C", "2i", 0.334, 0.2114, 0.209], ["C", "2i", 0.3556, 0.7875, 0.4771], ["C", "2i", 0.4268, 0.4272, 0.8246], ["H", "2i", 0.0451, 0.9649, 0.3187], ["H", "2i", 0.078, 0.5344, 0.5795], ["H", "2i", 0.0801, 0.0575, 0.8989], ["H", "2i", 0.104, 0.8361, 0.0104], ["H", "2i", 0.2176, 0.5033, 0.3123], ["H", "2i", 0.2616, 0.1679, 0.7441], ["H", "2i", 0.3286, 0.0943, 0.9922], ["H", "2i", 0.2791, 0.9726, 0.5366], ["H", "2i", 0.3721, 0.0168, 0.1729], ["H", "2i", 0.3965, 0.5937, 0.438], ["H", "2i", 0.4593, 0.6754, 0.8688], ["H", "2i", 0.5034, 0.8103, 0.4143], ["O", "2i", 0.4862, 0.7676, 0.8703], ["N", "2i", 0.402, 0.3485, 0.7561], ["N", "2i", 0.4757, 0.4567, 0.1835], ["S", "2i", 0.3157, 0.3746, 0.9363]], "relaxed_in": "r²SCAN+rVV10", "starting_structure": "a measured one from the Crystallography Open Database"}, "values": {"r²SCAN_gap_without_the_coupling_eV": 1.79, "r²SCAN_gap_with_the_coupling_eV": 1.79, "valence_top_at": "zone-boundary point k = (0.5, 0.5, 0)", "conduction_bottom_at": "zone-boundary point k = (0, 0.5, −0.5)", "valence_spin_splitting_meV": 0, "valence_spin_splitting_coefficient_α_eV_Å": 0, "conduction_spin_splitting_meV": 0, "conduction_spin_splitting_coefficient_α_eV_Å": 0}, "ground_state": {"method": "r²SCAN+rVV10", "program": "dft", "energy_above_hull_meV_per_atom": 209, "magnetic_order": "none"}, "notes_on_the_results": {"notes": ["Without the coupling, neither edge is a threefold level that lies clear of the other bands, so no split-off energy is given.", "The remaining notes are on the crystal's structure and ground state.", "Its volume ends 7% smaller than in the measured structure from which it began. The calculation leaves out thermal and zero-point expansion.", "In our tests on crystals of molecules, so narrow a gap in r²SCAN+rVV10 was typically 25 to 40% narrower than HSE06's, which may itself be too narrow."]}, "run_times": {"this_property": ["r²SCAN single point, 2 runs (62 atoms): 8 s (20 k-points) and 28 s (80 k-points) on 16 vCPUs (Intel Xeon).", "r²SCAN single point with band energies, 3 runs (62 atoms, 20 k-points): from 15 s (bands at 15 k-points) to 31 s (bands at 71 k-points) on 16 vCPUs (Intel Xeon), summing to 69 s.", "r²SCAN+SOC single point with band energies (62 atoms, 20 k-points, with a search for the band edges over many further k-points): 38 s on 16 vCPUs (Intel Xeon).", "Together these used 38 vCPU-minutes."]}}